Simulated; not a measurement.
{"formula": "C6H10Cl2N2", "space_group": "C2/c", "property": "refractive index and optical absorption", "method": {"name": "r²SCAN+rVV10 by independent particles, moved to HSE06's gap, without excitons, local fields, phonons or spin–orbit coupling", "program": "dft", "known_error": "In our tests on three crystals of molecules or rare-gas atoms the refractive index was 6 to 9% too high, partly because their relaxed cells are denser than the measured ones."}, "notes": ["Local fields, which are strong in a molecule or a molecular ion, would lower the index most along its bonds, and can halve the birefringence.", "The onsets rest on HSE06's gap, which is too narrow in such crystals, and leave out excitons, which lower a real edge and so take back much of that error, or reverse it. In our two tests, that gap lay 0.3 and 0.4 eV above the measured edge of absorption.", "Coordinates of k are in the reciprocal axes of the conventional cell.", "The remaining notes are on the crystal's structure and ground state.", "In a crystal of molecules, the gap in r²SCAN+rVV10 was typically 35 to 45% narrower than by G₀W₀ in our tests."], "structure": {"cell": {"a": 7.238, "b": 14.364, "c": 7.801, "beta": 95.75}, "sites": [["C", "8f", 0.0887, 0.4085, 0.2235], ["C", "8f", 0.089, 0.4246, 0.7235], ["C", "8f", 0.1785, 0.4921, 0.1973], ["H", "8f", 0.1034, 0.2832, 0.6506], ["H", "8f", 0.1591, 0.344, 0.2004], ["H", "8f", 0.1829, 0.0079, 0.8442], ["H", "8f", 0.2093, 0.1539, 0.382], ["H", "8f", 0.2613, 0.3181, 0.8182], ["N", "8f", 0.1872, 0.3381, 0.7015], ["Cl", "8f", 0.0233, 0.1738, 0.9858]], "relaxed_in": "r²SCAN+rVV10", "starting_structure": "a measured one from the Crystallography Open Database"}, "values": {"refractive_index_at_long_wavelengths": 1.73, "electronic_permittivity": 3.01, "refractive_index_at_589_nm": 1.77, "refractive_index_at_589_nm_by_polarisation": {"at 20° from c": 1.61, "along b": 1.83, "at 14° from a": 1.85}, "birefringence_at_long_wavelengths": 0.21, "birefringence_at_589_nm": 0.232, "abbe_number": 31, "onset_of_direct_absorption_at_1_per_μm_eV": 5.37, "onset_above_band_gap_eV": 0.05, "onset_of_direct_absorption_at_10_per_μm_eV": 5.45, "direct_absorption_at_589_nm_per_μm": 0, "efficiency_of_an_ideal_solar_cell_0.5_μm_thick_by_direct_absorption_percent": 0.0}, "ground_state": {"method": "r²SCAN+rVV10", "program": "dft", "energy_above_hull_meV_per_atom": 163, "magnetic_order": "none"}, "notes_on_the_results": {"notes": ["Every transition is moved up by 0.84 eV, which makes the least direct gap 5.36 eV, as in HSE06. The band gap in HSE06 is 5.33 eV, and without phonons nothing is absorbed between the two.", "The transition across r²SCAN+rVV10's least direct gap, at a point near k = (0.47, 0.07, 0), is weak: its Kane energy 2|p|²/m is 0.07 eV, as a mean over polarisations. The first transition at that point whose mean Kane energy is 1 eV or more lies 0.07 eV higher. But absorption is strong just above that gap, so the transition across the least direct gap doesn't describe the edge.", "Some polarisation reaches 1 per μm at 5.36 eV, and at 5.56 eV all of them do, a spread of 0.20 eV. The first polarisation lies at 28° from a and the last at 27° from c, 83° apart.", "Up to 12 eV, the mean ε₂, smoothed by 0.1 eV, has peaks of 5.4 at 6.0 eV and 3.4 at 11.3 eV.", "The remaining notes are on the crystal's structure and ground state.", "Another structure of this formula, a measured one (COD 7101077) in space group P-1, made of separate Cl and C₆H₁₀N₂ groups whose atoms are bonded differently, lies 16 meV per atom below the crystal."]}, "run_times": {"this_property": ["HSE06 single point with band energies (40 atoms, 20 k-points, bands at 6 k-points): 34 s on 16 vCPUs (Intel Xeon).", "r²SCAN+rVV10 single point with independent-particle optics (40 atoms, 45 k-points, 156 bands, k·p interpolation between the k-points): 36 s on 16 vCPUs (Intel Xeon).", "r²SCAN+rVV10 single point with independent-particle optics (40 atoms, 45 k-points, 1 k-point for the optics, 66 empty bands): 23 s on 16 vCPUs (Intel Xeon).", "Together these used 25 vCPU-minutes."]}}